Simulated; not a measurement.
{"material": "amorphous SiO₂/largely crystalline HfO₂ with an oxide layer of 50% Ba and 50% Po", "family": "dipole layers between amorphous silica and largely crystalline hafnia", "design": {"dopant": "Ba", "codopant": "Po", "share": 50}, "added_cations_1e14_per_cm2": {"Ba": 3.63, "Po": 3.63}, "method": "Learned potentials made this structure. NEP89 quenched the two films, and PET-MAD relaxed them, and then, with every mass set to 25 u, melted the middle of the stack at 5000 K, held it at 3200 K for 4.5 ps, cooled it to 1400 K in 9 ps and then to 100 K, and relaxed it. r²SCAN at 500 eV (PAW, Γ point, dipole correction) then relaxed it for up to 12 steps, towards 0.12 eV/Å. Atoms tagged 0 stayed where the potentials put them, and those tagged 2 moved as one body. The undoped stacks' and crystalline oxides' values were calculated beforehand in the DFT code, with the same PAW files. A threshold shift is the vacuum step of a blank, which is the same stack with a layer of HfO₂, less this stack's.", "check_against_measurements": "This method missed its check: for six elements, differences between mean shifts were 0.32 V off, where 0.25 was allowed and predicting no change gives 0.44. That supports a large change's direction, and not its size. The other quantities are unchecked. No measured shift was compared for Ba. No measured shift was compared for Po.", "limits": "There is no silicon channel, gate metal or fixed charge, and the layer was put at the interface by hand. The potentials have no explicit long-range electrostatics. PET-MAD's energies favour large dipoles more than r²SCAN's do, so it probably exaggerates differences between layers. The slab's free faces can set its gap. The melt's height is fixed by an assumed volume for each oxide, which the added thickness mostly repeats.", "note": "This is one small glass. Its step scatters from glass to glass by 0.6 to 1.2 V, depending on the layer, so only the mean of many is a prediction. A state's shares are as the DFT code divides it among the atoms, and another division would give other shares.", "zero_of_the_shifts": "The blank only adds HfO₂ to HfO₂, which should shift nothing, yet its vacuum step lies 0.26 ± 0.05 V from that of the stack with no layer, for an unknown cause. So the zero of these shifts is unsure by about that much, and those from the blank were mostly more negative than the measured ones.", "threshold_shift_of_all_cells_V": {"mean": -1.152, "standard_error": 0.073, "cells": 127, "mean_from_the_stack_with_no_layer": -0.888}, "r2SCAN": {"vacuum_step_hafnia_less_silica_eV": 0.039, "slab_gap_eV": 2.593, "highest_filled_state_shares": {"O": 0.96, "Si": 0.0, "Hf": 0.04, "Po": 0.0, "Ba": 0.0}, "lowest_empty_state_shares": {"O": 0.48, "Si": 0.01, "Hf": 0.03, "Po": 0.46, "Ba": 0.01}, "threshold_shift_V": -1.378, "largest_force_left_eV_per_angstrom": 0.207, "dopants": {"Ba": {"effective_coordination_number": 5.78, "oxygen_bond_angstrom": 2.743, "share_of_its_oxygens_on_Si": 0.55, "share_of_its_oxygens_on_Hf": 0.45}, "Po": {"effective_coordination_number": 3.88, "oxygen_bond_angstrom": 2.101, "share_of_its_oxygens_on_Si": 0.56, "share_of_its_oxygens_on_Hf": 0.44}}, "Si_O_Si_bridges": 40, "oxygens_on_one_Si": 16, "O_O_bonds": 0}, "structure_from_the_learned_potentials": {"cell_angstrom": [10.5, 10.5, 30.0], "elements": "O Si O O O O Si O O O Si O O O Si O O Si O Si O Si O O O Si O Si Si O Si Si O O O O Si O O O O O Si O O O O O Si Si Si Si O O O O O O O O Si O O Si Si Si O O Si O Si O Hf O O O Hf Hf Hf O O O Hf Hf O O O Hf Hf O O Hf O O O O Hf O O Hf Hf Hf O O O O O O Hf O Hf O O O O O Hf O Hf Hf O Hf O Hf O O O O O O Hf O Hf O O O O O Hf Hf O O O O O O O Po O O O O Po Ba O Po Po Ba O O Ba O O Ba", "tags": "10101111011001011011101010001011110111000010000100101010010000010110110022222221112212211212111112211222112221112121212121212121221122121211121111111111111111111111", "positions_angstrom": [[7.488, 9.515, 10.232], [9.276, 6.598, 8.874], [0.109, 0.594, 12.82], [2.996, 5.014, 5.156], [1.003, 2.384, 11.112], [2.312, 5.704, 16.11], [5.178, 3.551, 20.456], [0.298, 0.491, 15.423], [1.563, 6.036, 6.887], [8.467, 6.31, 10.251], [9.876, 1.007, 14.232], [9.256, 2.443, 7.441], [2.486, 1.594, 8.881], [7.09, 9.791, 20.341], [8.118, 1.306, 7.33], [1.452, 10.449, 10.627], [7.169, 4.441, 14.435], [5.619, 5.34, 8.428], [4.96, 3.001, 10.574], [2.862, 0.409, 9.925], [4.346, 2.369, 21.151], [3.418, 9.474, 7.41], [3.981, 0.675, 11.101], [8.483, 7.932, 8.355], [6.717, 1.233, 11.319], [4.455, 5.193, 5.859], [5.246, 6.572, 5.497], [1.819, 4.564, 6.224], [0.267, 0.944, 11.245], [4.248, 5.209, 7.517], [5.175, 1.72, 11.571], [0.718, 3.781, 10.366], [4.428, 8.669, 17.73], [1.843, 4.841, 10.881], [0.328, 7.123, 8.82], [2.078, 5.392, 13.486], [1.648, 6.339, 14.768], [7.016, 4.402, 11.508], [0.644, 3.569, 8.728], [4.739, 2.2, 7.574], [10.146, 8.079, 6.446], [4.772, 8.794, 6.835], [8.508, 5.104, 11.332], [6.522, 4.073, 7.908], [7.016, 1.912, 6.296], [3.622, 9.763, 9.013], [6.17, 6.789, 7.955], [9.32, 0.948, 10.526], [5.922, 2.996, 6.817], [5.887, 7.631, 6.582], [7.731, 0.548, 10.183], [8.675, 8.676, 6.93], [6.465, 2.183, 15.821], [8.685, 10.321, 6.978], [4.913, 3.261, 18.781], [0.257, 4.085, 6.121], [2.465, 3.141, 6.745], [9.695, 4.147, 10.851], [2.119, 8.528, 7.264], [7.323, 1.287, 8.745], [10.026, 3.853, 7.574], [3.101, 0.407, 6.678], [5.366, 3.873, 5.557], [2.747, 5.652, 12.012], [0.922, 7.451, 7.326], [7.563, 5.897, 13.826], [8.798, 5.728, 12.779], [9.201, 5.213, 7.975], [5.4, 4.42, 11.178], [5.322, 5.519, 9.977], [3.167, 1.871, 7.425], [7.318, 8.254, 6.092], [9.693, 2.43, 23.314], [8.338, 9.434, 24.774], [3.088, 5.93, 24.784], [8.338, 5.929, 24.776], [9.706, 5.929, 23.307], [7.036, 4.177, 24.413], [9.706, 9.431, 23.305], [1.665, 7.013, 18.736], [3.443, 2.016, 16.644], [9.483, 9.321, 21.23], [1.791, 7.679, 24.414], [7.043, 7.68, 24.405], [1.541, 6.083, 21.128], [8.28, 0.694, 22.824], [5.888, 2.432, 24.842], [5.248, 9.684, 19.264], [7.845, 7.73, 20.549], [3.03, 4.172, 22.833], [1.925, 3.927, 18.943], [1.783, 0.682, 24.421], [9.276, 0.926, 18.929], [4.386, 9.638, 21.134], [6.627, 4.718, 17.295], [4.795, 9.005, 13.228], [8.555, 0.48, 20.733], [0.636, 2.43, 24.844], [5.559, 4.178, 23.029], [5.987, 6.506, 18.103], [2.76, 5.486, 19.76], [4.454, 5.93, 23.312], [0.31, 4.177, 23.031], [5.898, 5.935, 24.834], [7.036, 7.986, 17.158], [4.561, 5.035, 20.726], [3.042, 7.682, 22.83], [5.558, 0.684, 23.029], [4.441, 2.431, 23.321], [9.439, 2.445, 21.115], [2.651, 0.173, 20.882], [9.483, 2.606, 14.35], [5.899, 9.428, 24.835], [8.385, 0.336, 14.386], [5.568, 7.682, 23.018], [7.338, 5.838, 19.719], [7.036, 0.683, 24.413], [5.955, 7.774, 19.722], [4.453, 9.432, 23.313], [3.065, 2.267, 18.538], [3.079, 2.433, 24.802], [0.492, 7.568, 20.361], [8.28, 4.171, 22.825], [8.46, 4.435, 20.617], [0.646, 5.934, 24.838], [9.28, 7.816, 19.168], [3.087, 9.433, 24.786], [9.46, 4.026, 18.932], [0.31, 0.684, 23.03], [3.028, 0.694, 22.835], [2.932, 7.508, 17.134], [1.472, 9.215, 20.626], [1.785, 4.177, 24.42], [8.33, 2.432, 24.793], [1.171, 1.682, 17.723], [0.32, 7.681, 23.021], [4.982, 6.721, 15.949], [8.293, 7.682, 22.82], [0.121, 2.409, 19.26], [2.095, 0.438, 16.297], [1.661, 1.816, 20.348], [0.646, 9.427, 24.837], [0.124, 6.639, 14.986], [9.394, 6.16, 21.213], [6.11, 0.749, 18.273], [2.581, 7.738, 14.738], [2.964, 7.195, 11.704], [6.208, 8.087, 15.157], [6.785, 3.25, 20.456], [2.996, 0.073, 14.601], [1.733, 9.162, 17.036], [4.26, 4.928, 12.211], [6.824, 2.624, 17.867], [4.36, 4.128, 15.191], [3.482, 0.372, 19.033], [2.843, 9.119, 13.191], [7.328, 2.282, 13.974], [9.409, 9.266, 17.02], [4.021, 6.1, 18.272], [7.974, 6.865, 15.081], [5.678, 8.12, 10.925], [6.322, 6.775, 13.262], [5.129, 2.238, 13.094], [9.45, 5.056, 16.454]]}, "structure_after_r2SCAN": {"cell_angstrom": [10.5, 10.5, 30.0], "elements": "O Si O O O O Si O O O Si O O O Si O O Si O Si O Si O O O Si O Si Si O Si Si O O O O Si O O O O O Si O O O O O Si Si Si Si O O O O O O O O Si O O Si Si Si O O Si O Si O Hf O O O Hf Hf Hf O O O Hf Hf O O O Hf Hf O O Hf O O O O Hf O O Hf Hf Hf O O O O O O Hf O Hf O O O O O Hf O Hf Hf O Hf O Hf O O O O O O Hf O Hf O O O O O Hf Hf O O O O O O O Po O O O O Po Ba O Po Po Ba O O Ba O O Ba", "tags": "10101111011001011011101010001011110111000010000100101010010000010110110022222221112212211212111112211222112221112121212121212121221122121211121111111111111111111111", "positions_angstrom": [[7.419, 9.467, 10.131], [9.276, 6.598, 8.874], [0.074, 0.446, 12.792], [2.996, 5.014, 5.156], [0.95, 2.302, 11.113], [2.564, 5.593, 16.039], [5.377, 3.125, 20.456], [0.216, 0.059, 15.405], [1.563, 6.036, 6.887], [8.502, 6.29, 10.271], [9.82, 0.681, 14.238], [9.256, 2.443, 7.441], [2.486, 1.594, 8.881], [7.386, 9.41, 20.478], [8.118, 1.306, 7.33], [1.422, 10.392, 10.573], [7.215, 4.218, 14.385], [5.619, 5.34, 8.428], [4.97, 2.922, 10.592], [2.84, 0.392, 9.918], [4.62, 1.959, 21.24], [3.418, 9.474, 7.41], [3.925, 0.652, 11.12], [8.483, 7.932, 8.355], [6.697, 1.141, 11.315], [4.455, 5.193, 5.859], [5.246, 6.572, 5.497], [1.819, 4.564, 6.224], [0.233, 0.85, 11.238], [4.248, 5.209, 7.517], [5.163, 1.638, 11.591], [0.703, 3.706, 10.367], [4.78, 8.299, 17.856], [1.841, 4.738, 10.884], [0.328, 7.123, 8.82], [1.986, 5.366, 13.446], [1.759, 6.282, 14.804], [7.004, 4.371, 11.457], [0.644, 3.569, 8.728], [4.739, 2.2, 7.574], [10.146, 8.079, 6.446], [4.772, 8.794, 6.835], [8.51, 5.036, 11.309], [6.522, 4.073, 7.908], [7.016, 1.912, 6.296], [3.622, 9.763, 9.013], [6.17, 6.789, 7.955], [9.289, 0.86, 10.511], [5.922, 2.996, 6.817], [5.887, 7.631, 6.582], [7.701, 0.492, 10.156], [8.675, 8.676, 6.93], [6.575, 1.924, 15.87], [8.685, 10.321, 6.978], [5.078, 2.817, 18.787], [0.257, 4.085, 6.121], [2.465, 3.141, 6.745], [9.664, 4.061, 10.798], [2.119, 8.528, 7.264], [7.323, 1.287, 8.745], [10.026, 3.853, 7.574], [3.101, 0.407, 6.678], [5.366, 3.873, 5.557], [2.746, 5.559, 12.007], [0.922, 7.451, 7.326], [7.59, 5.698, 13.834], [8.837, 5.569, 12.783], [9.201, 5.213, 7.975], [5.381, 4.356, 11.17], [5.278, 5.46, 9.972], [3.167, 1.871, 7.425], [7.318, 8.254, 6.092], [9.956, 2.064, 23.402], [8.601, 9.067, 24.863], [3.35, 5.563, 24.873], [8.6, 5.563, 24.864], [9.968, 5.562, 23.396], [7.299, 3.811, 24.502], [9.968, 9.065, 23.394], [1.961, 6.782, 18.802], [3.589, 1.636, 16.571], [9.792, 8.931, 21.314], [2.054, 7.313, 24.502], [7.305, 7.314, 24.494], [1.814, 5.732, 21.16], [8.542, 0.327, 22.912], [6.151, 2.066, 24.93], [5.567, 9.348, 19.397], [8.134, 7.351, 20.675], [3.292, 3.806, 22.921], [2.164, 3.589, 18.936], [2.046, 0.315, 24.51], [9.542, 0.503, 19.001], [4.664, 9.29, 21.222], [6.849, 4.405, 17.378], [4.847, 8.983, 13.214], [8.861, 0.093, 20.818], [0.898, 2.064, 24.932], [5.821, 3.811, 23.118], [6.226, 6.174, 18.243], [2.992, 5.134, 19.768], [4.716, 5.564, 23.4], [0.572, 3.811, 23.119], [6.16, 5.569, 24.922], [7.304, 7.631, 17.237], [4.779, 4.61, 20.703], [3.305, 7.316, 22.918], [5.82, 0.318, 23.118], [4.704, 2.065, 23.409], [9.694, 2.095, 21.156], [2.975, -0.108, 20.951], [9.462, 2.284, 14.498], [6.162, 9.062, 24.924], [8.306, 0.047, 14.213], [5.831, 7.315, 23.106], [7.579, 5.482, 19.828], [7.299, 0.316, 24.501], [6.227, 7.417, 19.851], [4.716, 9.065, 23.402], [3.216, 1.867, 18.479], [3.342, 2.066, 24.89], [0.787, 7.27, 20.504], [8.543, 3.805, 22.914], [8.701, 4.063, 20.688], [0.909, 5.567, 24.926], [9.575, 7.434, 19.292], [3.35, 9.067, 24.874], [9.604, 3.635, 18.927], [0.572, 0.318, 23.119], [3.291, 0.327, 22.923], [3.223, 7.246, 17.232], [1.811, 8.908, 20.719], [2.047, 3.811, 24.509], [8.592, 2.066, 24.881], [1.288, 1.415, 17.616], [0.583, 7.314, 23.109], [5.143, 6.492, 15.996], [8.556, 7.316, 22.908], [0.301, 2.039, 19.253], [2.136, 0.228, 16.116], [1.896, 1.429, 20.246], [0.908, 9.061, 24.925], [0.27, 6.552, 15.28], [9.662, 5.766, 21.292], [6.486, 0.373, 18.362], [2.656, 7.667, 14.614], [3.043, 7.067, 11.619], [6.419, 7.851, 15.354], [7.004, 2.886, 20.394], [2.824, 0.095, 14.294], [2.134, 8.975, 16.957], [4.243, 4.802, 12.231], [7.024, 2.279, 17.949], [4.514, 3.928, 15.337], [3.849, 0.086, 19.116], [2.912, 9.007, 13.065], [7.331, 2.021, 14.013], [9.841, 8.566, 17.022], [4.268, 5.72, 18.274], [8.097, 6.598, 15.102], [5.796, 7.974, 11.061], [6.377, 6.625, 13.324], [5.162, 2.105, 13.126], [9.511, 4.601, 16.362]]}, "run_times": ["melt and quench of 2 cells with the learned potential PET-MAD, 64 runs (164 atoms): 2,503 to 6,316 s each on 4 vCPUs (AMD EPYC, Intel Xeon).", "r²SCAN relaxation, 127 runs (164 atoms): 469 to 2,619 s each on 16 vCPUs (AMD EPYC, Intel Xeon).", "HSE06 single point, 4 runs (164 atoms): 750 to 1,124 s each on 16 vCPUs (AMD EPYC, Intel Xeon)."]}